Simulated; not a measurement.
{"formula": "CdSnP2", "space_group": "I-42d", "property": "the gap, split-off energies, and Rashba and valley splittings of an insulator", "method": {"name": "a study of the band edges with spin–orbit coupling, starting from the crystal as relaxed in r²SCAN+rVV10", "program": "dft", "settings": {"functional": "r2SCAN"}, "run_in": "r²SCAN with spin–orbit coupling", "as_run": ["The DFT code calculated the crystal again in r²SCAN with spin–orbit coupling, self-consistently and with no atom moved."], "in_general": "The DFT code finds the band edges self-consistently with spin–orbit coupling, on the ground state's structure. A Rashba or other linear coefficient is half the slope at which the spins' branches part, from where time reversal joins them. In r²SCAN, split-off energies lie typically 5% under the measurements in Carrier and Wei (arXiv:cond-mat/0403409). One giant Rashba splitting matches Sakano's photoemission (arXiv:1205.3005). The gaps are too narrow. The DFT code gives the levels and spins. Our own scripts take their differences and slopes, and take the crystal field out of a split-off energy by Hopfield's model."}, "notes": ["The DFT code calculated the crystal again in r²SCAN with spin–orbit coupling, self-consistently and with no atom moved."], "structure": {"cell": {"a": 5.911, "c": 11.551}, "sites": [["Cd", "4a", 0, 0, 0], ["Sn", "4b", 0, 0, 0.5], ["P", "8d", 0.2571, 0.25, 0.125]], "relaxed_in": "r²SCAN+rVV10", "starting_structure": "a calculated one from the Materials Project"}, "values": {"band_gap_with_spin–orbit_coupling_in_r²SCAN_in_eV": 0.83, "split-off_energy_of_the_valence_edge_in_r²SCAN_in_eV": 0.078, "spin_splitting_at_the_valence_edge_in_r²SCAN_in_meV": 0, "linear_coefficient_of_the_valence_edge's_spin_splitting_in_r²SCAN_in_eV_Å": 0.02, "share_of_Rashba's_pattern_in_the_valence_edge's_spins_in_r²SCAN_in_%": 0, "share_of_the_valence_edge's_spins_on_one_axis_in_r²SCAN_in_%": null, "overall_share_of_the_valence_edge's_spins_on_one_axis_in_r²SCAN_in_%": null, "split-off_energy_of_the_conduction_edge_in_r²SCAN_in_eV": null, "spin_splitting_at_the_conduction_edge_in_r²SCAN_in_meV": 0, "linear_coefficient_of_the_conduction_edge's_spin_splitting_in_r²SCAN_in_eV_Å": 0.02, "share_of_Rashba's_pattern_in_the_conduction_edge's_spins_in_r²SCAN_in_%": 0, "share_of_the_conduction_edge's_spins_on_one_axis_in_r²SCAN_in_%": null, "overall_share_of_the_conduction_edge's_spins_on_one_axis_in_r²SCAN_in_%": null, "valley_splitting_of_the_valence_edge_in_r²SCAN_in_meV": 0}, "notes_on_the_results": {"notes": ["Band gap with the coupling: 0.83 eV, direct, at Γ, against 0.84 eV without it.", "Without the coupling, the valence edge at Γ has three levels within 117 meV. With it, the second pair of levels there lies 98 meV lower than the first, and the third 160 meV lower. That fits one threefold level which the crystal field has split, with a split-off energy of 78 meV, though the levels' orbitals weren't examined.", "Without the coupling, the conduction edge isn't a threefold level that lies clear of the other bands, so it gets no split-off energy.", "Spins at the valence edge: the band's two branches lie within 1 meV of each other. Near Γ they have no splitting that is linear in k, or one with a coefficient under 0.05 eV Å.", "Spins at the conduction edge: the band's two branches lie within 1 meV of each other. Near Γ they have no splitting that is linear in k, or one with a coefficient under 0.05 eV Å."]}, "run_times": {"this_calculation": ["r²SCAN single point, 2 runs (8 atoms): 5 s (75 k-points) and 7 s (200 k-points) on 4 vCPUs (AMD EPYC).", "r²SCAN single point with band energies, 2 runs (8 atoms, 147 k-points): 8 s (bands at 3 k-points) and 15 s (bands at 70 k-points) on 4 vCPUs (AMD EPYC).", "r²SCAN+SOC single point with band energies (8 atoms, 75 k-points, with a search for the band edges over many further k-points): 28 s on 16 vCPUs (AMD EPYC).", "Together these used 9.8 vCPU-minutes."]}}